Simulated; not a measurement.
{"formula": "Ba2(O2)F6", "space_group": "P-1", "property": "electric field gradients and quadrupole couplings", "method": {"name": "r²SCAN", "program": "dft", "known_error": "In our tests on 74 crystals, none a known magnet or with a U, 83 quadrupole couplings lay typically 10% from the measured ones, but small ones can be far off, and in four salts with nearly degenerate d orbitals Fe's Mössbauer splittings were mostly 1.6 to 3 times too large."}, "notes": ["The gradients are for atoms at rest. Vzz is the tensor's principal value of largest size. A coupling is the size of eQVzz/h, for the isotope's tabulated quadrupole moment Q (Stone, IAEA, INDC(NDS)-0833, 2021). A site's number counts its element's sites in the structure's order.", "The gradients are those of the magnetic state, whose order, uneven filling of the orbitals or slight distortion can give a site a gradient or an asymmetry that the structure's symmetry forbids. Where it makes a site's atoms differ, the largest is given. An NQR line leaves out the hyperfine field of that order, which would split it.", "The remaining notes are on the crystal's structure and ground state.", "Where the moments lie on non-metals, the gap in r²SCAN can be far narrower than a hybrid functional's.", "r²SCAN can choose the wrong magnetic order, or give one to a crystal that really has none."], "values": {"sites": {"Ba": {"Vzz_1e21_V_per_m2": -6.06, "asymmetry": 0.73, "isotope": "137Ba", "quadrupole_coupling_size_MHz": 34.6, "highest_NQR_line_MHz": 18.8}, "O": {"Vzz_1e21_V_per_m2": -13.6, "asymmetry": 0.55, "Vzz_axis": "at 89° to its shortest bond (to O)", "isotope": "17O", "quadrupole_coupling_size_MHz": 8.45, "highest_NQR_line_MHz": 2.41}, "F1": {"Vzz_1e21_V_per_m2": 24.8, "asymmetry": 0.1}, "F2": {"Vzz_1e21_V_per_m2": 0.57, "asymmetry": 0.16}, "F3": {"Vzz_1e21_V_per_m2": 9.94, "asymmetry": 0.04}}}, "structure": {"cell": {"a": 4.629, "b": 5.066, "c": 8.08, "alpha": 72.51, "beta": 73.48, "gamma": 89.37}, "sites": [["Ba", "2i", 0.1741, 0.1384, 0.1512], ["O", "2i", 0.4969, 0.5117, 0.5693], ["F", "2i", 0.0119, 0.1971, 0.489], ["F", "2i", 0.2345, 0.6777, 0.0337], ["F", "2i", 0.3559, 0.1521, 0.7829]], "relaxed_in": "r²SCAN", "starting_structure": "a calculated one from the Alexandria database"}, "ground_state": {"method": "r²SCAN", "program": "dft", "energy_above_hull_meV_per_atom": 71, "magnetic_order": "antiferromagnetic"}, "notes_on_the_results": {"notes": ["By Löwdin's projections, O's p orbital along the axis of Vzz holds 1.49 electrons, and the two across it 1.22 each on average. These counts move charge from anions to cations, so they compare only between sites with like neighbours, and to about 0.03 electron. In our tests such counts followed large changes of a gradient, but not always those of about 10%.", "The remaining notes are on the crystal's structure and ground state.", "The crystal's relaxation began in space group C2/m with 10 atoms in the primitive cell, and didn't keep that symmetry."]}, "run_times": {"this_property": ["r²SCAN single point with electric field gradients (20 atoms, 128 k-points, spin-polarised): 32 s on 16 vCPUs (AMD EPYC).", "r²SCAN single point (20 atoms, 128 k-points, spin-polarised): 34 s on 16 vCPUs (AMD EPYC).", "Together these used 18 vCPU-minutes."]}}